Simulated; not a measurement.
{"formula": "ScHfZn4", "space_group": "Pmmm", "property": "electric field gradients and quadrupole couplings", "method": {"name": "r²SCAN", "program": "dft", "known_error": "In our tests on 74 crystals, 83 quadrupole couplings of various elements lay typically 10% from the measured ones, and within 25% four times in five, though small ones can be far off."}, "notes": ["The gradients are for atoms at rest. Vzz is the tensor's principal value of largest size. A coupling is the size of eQVzz/h, for the isotope's tabulated quadrupole moment Q (Stone, IAEA, INDC(NDS)-0833, 2021). A site's number counts its element's sites in the structure's order.", "Spin–orbit coupling is left out, which can move the gradients at and beside Hf. In our tests it moved some heavy elements' by next to nothing, and Bi's in Bi₂Se₃ by over half."], "caution": "Some of these results are doubtful; see the notes after them.", "structure": {"cell": {"a": 3.143, "b": 4.29, "c": 7.448}, "sites": [["Sc", "1a", 0, 0, 0], ["Hf", "1g", 0, 0.5, 0.5], ["Zn", "2s", 0.5, 0, 0.3343], ["Zn", "2t", 0.5, 0.5, 0.1673]], "relaxed_in": "r²SCAN", "starting_structure": "a calculated one from the Alexandria database"}, "values": {"sites": {"Sc": {"Vzz_1e21_V_per_m2": -2.57, "asymmetry": 0.02, "Vzz_axis": "along a (towards a neighbouring Sc)", "isotope": "45Sc", "quadrupole_coupling_size_MHz": 13.7, "highest_NQR_line_MHz": 2.93}, "Hf": {"Vzz_1e21_V_per_m2": -27.5, "asymmetry": 0.01, "isotope": "177Hf", "quadrupole_coupling_size_MHz": 2240, "highest_NQR_line_MHz": 480}, "Zn1": {"Vzz_1e21_V_per_m2": 5.66, "asymmetry": 0.31, "isotope": "67Zn", "quadrupole_coupling_size_MHz": 16.7, "highest_NQR_line_MHz": 4.92}, "Zn2": {"Vzz_1e21_V_per_m2": 6.85, "asymmetry": 0.24, "isotope": "67Zn", "quadrupole_coupling_size_MHz": 20.2, "highest_NQR_line_MHz": 5.99}}}, "ground_state": {"method": "r²SCAN", "program": "dft", "energy_above_hull_meV_per_atom": 9, "magnetic_order": "none"}, "notes_on_the_results": {"notes": ["At Hf, Zn1 and Zn2, a coarser mesh of k-points may change the gradient by up to a quarter, or by 0.04 × 10²¹ V/m² where it is small."]}, "run_times": {"this_property": ["r²SCAN single point with electric field gradients (6 atoms, 3,808 k-points): 21 s on 16 vCPUs (AMD EPYC).", "r²SCAN single point with electric field gradients (6 atoms, 1,848 k-points): 38 s on 4 vCPUs (AMD EPYC).", "Together these used 8.1 vCPU-minutes."]}}